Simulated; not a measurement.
{"formula": "La2Ag3AuGa4", "space_group": "P-4m2", "property": "electric field gradients and quadrupole couplings", "method": {"name": "r²SCAN", "program": "dft", "known_error": "These runs use's own PAW data, which differ from the ground state's."}, "notes": ["The gradients are for atoms at rest. Vzz is the tensor's principal value of largest size. A coupling is the size of eQVzz/h, for the isotope's tabulated quadrupole moment Q (Stone, IAEA, INDC(NDS)-0833, 2021). A site's number counts its element's sites in the structure's order.", "Spin–orbit coupling is left out, which can move the gradients at and beside Au. In our tests it moved some heavy elements' by next to nothing, and Bi's in Bi₂Se₃ by over half."], "caution": "Some of these results are doubtful; see the notes after them.", "values": {"sites": {"La": {"Vzz_1e21_V_per_m2": 3.96, "asymmetry": 0.05, "isotope": "139La", "quadrupole_coupling_size_MHz": 19.7, "highest_NQR_line_MHz": 4.23}, "Ag1": {"Vzz_1e21_V_per_m2": -1.4, "asymmetry": 0.0}, "Ag2": {"Vzz_1e21_V_per_m2": 0.75, "asymmetry": 0.39}, "Au": {"Vzz_1e21_V_per_m2": -5.18, "asymmetry": 0.0, "Vzz_axis": "along c", "isotope": "197Au", "quadrupole_coupling_size_MHz": 68.6, "highest_NQR_line_MHz": 34.3}, "Ga1": {"Vzz_1e21_V_per_m2": -5.62, "asymmetry": 0.0, "isotope": "69Ga", "quadrupole_coupling_size_MHz": 23.2, "highest_NQR_line_MHz": 11.6}, "Ga2": {"Vzz_1e21_V_per_m2": -5.46, "asymmetry": 0.0, "isotope": "69Ga", "quadrupole_coupling_size_MHz": 22.6, "highest_NQR_line_MHz": 11.3}, "Ga3": {"Vzz_1e21_V_per_m2": 0.98, "asymmetry": 0.83, "isotope": "69Ga", "quadrupole_coupling_size_MHz": 4.04, "highest_NQR_line_MHz": 2.24}}}, "structure": {"cell": {"a": 4.45, "c": 10.645}, "sites": [["La", "2g", 0, 0.5, 0.2495], ["Ag", "1a", 0, 0, 0], ["Ag", "2g", 0, 0.5, 0.6305], ["Au", "1b", 0.5, 0.5, 0], ["Ga", "1c", 0.5, 0.5, 0.5], ["Ga", "1d", 0, 0, 0.5], ["Ga", "2g", 0, 0.5, 0.8691]], "relaxed_in": "r²SCAN", "starting_structure": "a calculated one from the Alexandria database"}, "ground_state": {"method": "r²SCAN", "program": "dft", "energy_above_hull_meV_per_atom": 68, "magnetic_order": "none"}, "notes_on_the_results": {"notes": ["By Löwdin's projections in the DFT code, Au's d orbitals hold 9.58 electrons, and dxy + dx²−y² − (dxz + dyz)/2 − dz² is +0.02, with z along the axis of Vzz. These counts move charge from anions to cations, so they compare only between sites with like neighbours, and to about 0.03 electron. A positive imbalance makes Vzz more positive, but uneven p orbitals, which aren't counted, often outweigh it.", "The gradient at Au is less sure than the known error says. Those of linear gold(I) were 11 to 38% too small, and those of square-planar gold(III) up to 1.9 mm/s off, most of all where the measured one is near zero.", "At La, Ag1, Ag2, Ga1, Ga2 and Ga3, a coarser mesh of k-points may change the gradient by up to a quarter, or by 0.04 × 10²¹ V/m² where it is small.", "Where the asymmetry is near 1, Vzz's sign and axis say little."]}, "run_times": {"this_property": ["r²SCAN single point with electric field gradients (10 atoms, 1,960 k-points): 3.9 min on 4 vCPUs (Intel Xeon).", "r²SCAN single point with electric field gradients on a coarser k-mesh as a check (10 atoms, 864 k-points): 62 s on 4 vCPUs (Intel Xeon).", "r²SCAN single point (10 atoms, 432 k-points): 93 s on 4 vCPUs (Intel Xeon).", "Together these used 26 vCPU-minutes."]}}